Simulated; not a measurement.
{"formula": "Mg8NiPt2", "space_group": "Immm", "property": "optical response and colour of a metal", "method": {"name": "r²SCAN", "program": "dft", "known_error": "In our tests on 21 metals, its reflectance near 633 nm missed the measured one by 4 percentage points in the median, but by 19 to 28 in copper, TiN and AuAl₂, and in an earlier test by 38 in VN."}, "notes": ["The spectrum is that of independent particles, without local fields or spin–orbit coupling. The free electrons' damping isn't calculated, but taken as 0.1 eV. The transitions between bands are smeared by 0.1 eV, and their lifetimes, which would smooth peaks and dips, are left out.", "A reflectance is a flat surface's at normal incidence, and the colour is that of its mirror reflection in daylight. They and ε are means over polarisations. The film is free-standing and has that mean ε, and the sunlight is AM1.5G. The sphere is far smaller than the wavelength, and a value for a range is a mean over photon energy. The dip is the lowest clear local minimum from 390 to 750 nm, and its place is only rough.", "The lowest plasmon is taken as the first energy at which ε₁ rises through zero with an ε₂ under 2, or under 5 if that zero is sharp. The strongest peak of energy loss can lie far higher. Over 8 eV ε₁ often grazes zero, so the plasmon can be many eV wide, and another zero could have counted. Its energy hasn't been tested against measurement."], "values": {"unscreened_plasma_energy_of_free_electrons_eV": 5.11, "least_unscreened_plasma_energy_over_polarisations_eV": 3.72, "polarisation_of_plasmon_and_onset": "along a", "lowest_plasmon_eV": 12.51, "interband_onset_eV": null, "reflectance_percent": {"450 nm": 63, "550 nm": 57, "633 nm": 65, "650 nm": 66}, "permittivity_at_633_nm": {"ε1": -9.8, "ε2": 15}, "dip_in_reflectance": {"wavelength_nm": 400, "reflectance_percent": 55}, "interband_ε2": {"0.5 eV": 96, "0.75 eV": 58, "1 eV": 41, "1.25 eV": 24, "1.5 eV": 18, "2 eV": 14, "3 eV": 9.1, "5 eV": 3.1}, "plasmonic_quality_−ε1/ε2_at_633_nm": 0.66, "colour_CIELAB": {"L*": 82, "a*": 4, "b*": -2, "C*": 4}, "sunlight_absorbed_by_an_opaque_piece_percent": 30, "daylight_through_a_10_nm_film_percent": 28, "width_of_hyperbolic_range_eV": 0.0, "absorption_of_a_small_sphere_in_water_um2_per_um3": {"400 to 700 nm": 20, "700 to 1350 nm": 4.2}, "mean_interband_ε2_from_800_to_2500_nm": 44}, "structure": {"cell": {"a": 4.381, "b": 7.406, "c": 12.117}, "sites": [["Mg", "4g", 0, 0.3138, 0], ["Mg", "4i", 0, 0, 0.1391], ["Mg", "8l", 0, 0.2187, 0.343], ["Ni", "2b", 0, 0.5, 0.5], ["Pt", "4j", 0.5, 0, 0.3037]], "relaxed_in": "r²SCAN", "starting_structure": "a calculated one from the Alexandria database"}, "ground_state": {"method": "r²SCAN", "program": "dft", "energy_above_hull_meV_per_atom": 64, "magnetic_order": "none"}, "notes_on_the_results": {"notes": ["The free electrons' plasma energy is 5.11 eV (5.9 along a, 5.4 along b and 3.7 along c). The plasmon is given for light polarised along a, where the crystal conducts best. With the transitions between bands, the lowest plasmon lies at 12.51 eV, where that polarisation's ε₁ rises through zero and ε₂, with the free electrons' part, is 0.77.", "For light polarised along a, the ε₂ of the transitions between bands is already over 1 at 0.3 eV, the lowest energy that is looked at, so no onset is given. A clear window, in which it stays under 1 just above the plasmon, is looked for only where the plasmon lies under 5 eV.", "At 633 nm, depending on the polarisation, it reflects 67% along a, 63% along b and 66% along c, a contrast of 5 points by the unrounded values.", "The absorption of a small sphere of it in water has no strong, clear peak between 0.5 and 5 eV, but rises to 169 μm² per μm³ by 5 eV. The sphere's plasmon needs ε₁ near −3.5 and a small ε₂.", "From 0.43 eV to 0.57 eV, ε₁ is negative for one polarisation and positive for another. But to count as hyperbolic it has to be larger in size than ε₂ in both, and no such range is 0.05 eV wide. Within that stretch it comes nearest at 0.48 eV, where ε is −135 + 109i along a, −127 + 151i along b and 10 + 99i along c."]}, "run_times": {"this_property": ["r²SCAN single point with independent-particle optics (11 atoms, 300 k-points, 150-point k-mesh for the optics, 143 bands, k·p interpolation between the k-points): 3.4 min on 4 vCPUs (Intel Xeon)."]}}